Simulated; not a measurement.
{"formula": "Ag3Sn2Si3P6", "space_group": "I-43m", "property": "point defect", "of": {"defect": "O on P's site"}, "method": {"name": "r²SCAN supercell at one k-point, searched from several starting structures in PBEsol, corrected for its size, and set against HSE06's band edges", "program": "VASP 6.6.1, with our DFT code for the band edges and the permittivity, and pydefect 0.10.1 for the correction", "known_error": "Twenty donors' levels were 0.15 eV from measured ones on average, but the seven deeper than 0.1 eV were 0.4 off and the worst 1.4; formation energies were 0.5 eV off for Schottky and Frenkel pairs, nearly all in halides, and a like calculation of neutral oxygen vacancies was 0.8 eV off."}, "notes": ["O₂ is taken as no richer than at 1000 K and 1 bar, and all else is at 0 K.", "Only the nearest neighbours are listed, so longer bonds may be left out."], "caution": "Some of these results are doubtful; see the notes after them.", "values": {"host_band_gap_eV": 0.51, "stable_charges": null, "transition_levels": [{"charges": "0/-1", "above_valence_band_eV": null, "below_conduction_band_eV": null}], "formation_energy_with_fermi_level_at_valence_band_top_eV": {"0": null, "-1": 2.54}, "formation_energy_with_fermi_level_in_mid_gap_eV": null, "growth_for_these_energies": {"favours_the_defect": "most", "chemical_potentials_from_elements_at_0_K_eV": {"O": -4.28, "P": -0.14}, "in_equilibrium_with": ["elemental Ag", "elemental Sn", "solid SiO₂ from the Materials Project"]}}, "structure": {"cell": {"a": 10.407}, "sites": [["Ag", "12e", 0.1966, 0, 0], ["Sn", "8c", 0.2053, 0.2053, 0.2053], ["Si", "12d", 0.25, 0.5, 0], ["P", "24g", 0.1257, 0.1257, 0.6266]], "relaxed_in": "r²SCAN", "starting_structure": "a measured one from the Crystallography Open Database"}, "ground_state": {"method": "r²SCAN", "program": "our DFT code", "energy_above_hull_meV_per_atom": 0, "magnetic_order": "none"}, "notes_on_the_results": {"notes": ["Charges from +1 to −1 were calculated, in a supercell of 56 atoms whose images lie 10.4 Å apart. There, at one mean-value k-point, away from Γ, VASP relaxed ten defect structures with PBEsol, and then, with r²SCAN, the best at each charge that the defect held. A relaxation stops, often at its first step in the second functional, once it is predicted to gain under 4 meV more in the first or 8 meV in the second, and that gain is counted. One that runs out of steps may have up to 50 meV left. The size correction (after Kumagai and Oba) uses a static permittivity of 19.6, from our DFT code's perturbation theory with r²SCAN. That functional gives this crystal a direct gap of only 0.40 eV, so the permittivity is a rough one, from a coarse k-mesh that avoids the points of high symmetry.", "Aligned by the mean electrostatic potential, HSE06's valence-band top lies 0.08 eV below r²SCAN's, and its conduction-band bottom 0.06 eV above r²SCAN's, whose gap is 0.36 eV with the supercell's settings. These values leave out spin–orbit coupling, which hardly changes the ground state's gap. Unless it is said below, a deep level stays put while those edges move, so its depth changes by that edge's shift.", "At a charge of −1, it has 2 Si at 1.67 Å, where P had 2 Si at 2.26 Å, 1 Ag at 2.61 Å and 1 Sn at 2.62 Å (of which 1 Ag is now 3.44 Å away and 1 Sn is now 3.14 Å away), and lies 0.9 Å off the site.", "By a count of its electrons it could be a donor, but no run at a positive charge gave a state that is counted. r²SCAN's valence band lies above HSE06's, and may cover a donor level. So any level near that band may be wrong, and a positive charge may be stable. The hole at a charge of 0 may then be deep, so that charge's energy and levels aren't settled. That charge may be the lowest in mid-gap, so the energy there isn't settled.", "These numbers aren't settled, and are only for information. The charges that came out stable are 0 and −1. With the Fermi level at the valence-band top, the formation energy came out at 2.52 eV at a charge of 0. Counted from the valence-band top, the runs put the level (0/−1) at 0.02 eV. In mid-gap the formation energy came out at 2.28 eV.", "The remaining notes are on the crystal's structure and ground state.", "In r²SCAN, a gap as narrow as this crystal's is often half the real one, or less."]}, "run_times": {"this_property": ["Our DFT code, r²SCAN single point (28 atoms, 3×3×3 k-mesh): 10 s on 4 vCPUs (Intel Xeon 6975P-C).", "Our DFT code, HSE06 single point with band energies (28 atoms, 3×3×3 k-mesh, bands at 2 k-points): 2.4 min on 16 vCPUs (AMD EPYC).", "Our DFT code, r²SCAN single point with band energies (28 atoms, 32 k-points, bands at 4 k-points): 20 s on 4 vCPUs (AMD EPYC 9R45).", "Our DFT code, r²SCAN DFPT permittivity and Born charges with their ground state (28 atoms, 3×3×3 k-mesh): 5.4 min on 16 vCPUs (AMD EPYC).", "Our DFT code, r²SCAN DFPT Γ-point phonons with their ground state (28 atoms, 3×3×3 k-mesh): 3.0 min on one H100 GPU.", "pydefect, finite-size charge corrections, 9 runs: 3 to 4 s each on 4 vCPUs, summing to 28 s.", "Its runs, timed or not, include those on the perfect crystal, and any on an element, but not those behind its hull of competing phases."]}}